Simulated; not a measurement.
{"formula": "Ca3CdON2", "space_group": "P4/mmm", "property": "Bader charges", "method": {"name": "r²SCAN, with Bader's analysis of the density", "program": "our DFT code", "known_error": "In our tests on over 100 crystals, our DFT code's and VASP's mean charges of an element differed by 0.01 e in the median, and by about 0.3 e at most, in perchlorates, where our DFT code's match a calculation with all the electrons."}, "notes": ["Sites are numbered by element in the order of the structure's list, and are given only where an element's atoms differ by 0.05 e or more.", "A Bader charge is not an oxidation state: in a salt it's usually smaller, and in an alloy it also counts how the atoms share the space.", "Our own script averages the atoms' charges, and gives any maximum of the density on a bond between two like atoms of a non-metal or metalloid to those atoms."], "caution": "The crystal's structure or ground state is in some doubt; see the notes after the results.", "structure": {"cell": {"a": 3.526, "c": 9.059}, "sites": [["Ca", "1a", 0, 0, 0], ["Ca", "2h", 0.5, 0.5, 0.252], ["Cd", "1b", 0, 0, 0.5], ["O", "1c", 0.5, 0.5, 0], ["N", "2g", 0, 0, 0.2727]], "relaxed_in": "r²SCAN", "starting_structure": "a calculated one, made by putting other elements into a structure from the Materials Project or the Crystallography Open Database and relaxing it with the learned potential PET-OMat"}, "values": {"mean_charges_e": {"Ca": 1.48, "Cd": 0.44, "O": -1.52, "N": -1.68}, "charges_of_unlike_sites_e": {"Ca1": 1.51, "Ca2": 1.46}, "mean_basin_volumes_Å3": {"Ca": 12.4, "Cd": 24.2, "O": 16.5, "N": 17.3}}, "ground_state": {"method": "r²SCAN", "program": "our DFT code", "energy_above_hull_meV_per_atom": 15, "magnetic_order": "none"}, "notes_on_the_results": {"notes": ["The remaining notes are on the crystal's structure and ground state.", "In r²SCAN, a gap as narrow as this crystal's is often half the real one, or less."]}, "run_times": {"this_property": ["Our DFT code, r²SCAN single point with Bader charges (7 atoms, 324 k-points): 14 s on 4 vCPUs (Intel Xeon)."]}}